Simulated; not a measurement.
{"property": "adsorption energy", "adsorbate": "TiCl4", "adsorbate_name": "titanium tetrachloride", "adsorbate_formula": "Cl4Ti", "surface": "a free monolayer of MoS₂", "series": ["Adsorption of compounds of Ti on a free monolayer of MoS₂, changing the ligands", "Adsorption of the compounds MCl4 on a free monolayer of MoS₂, changing the central atom M", "Adsorption of TiCl4 on layered materials, changing the material"], "definition": "The energy of the slab with one adsorbate, less those of the relaxed clean slab and the free adsorbate, so that a negative one means binding. It has no zero-point, thermal or spin–orbit term.", "method": "Plane-wave PAW DFT, with a dipole correction and Gaussian smearing of 0.01 eV, extrapolated to none. r²SCAN+rVV10 relaxed the slabs at a cutoff of 570 eV with a shifted 2×2 mesh. rev-vdW-DF2, RPBE-D3, HSE06-D3 and ωB97M-V are self-consistent single points on those structures, at 510 eV (570 for ωB97M-V). D3 is the dftd3 library's, with zero damping for RPBE and Becke–Johnson damping for HSE06. The free adsorbate is in a box, at Γ. The DFT code's cutoffs are the middle of a smooth edge, and its single points have its search for lower electronic states. The slab's runs have no spin, and that with the adsorbate was tested for a magnetic state.", "slab": "The sheet has the bulk crystal's lattice, and one atom is held so that it can't drift. Its cell has 32 S and 16 Mo, and one adsorbate on one side, which is 0.72 per nm².", "search": "The learned potential PET-MAD with D3 and another learned potential proposed poses from 208 starts and 72 further moves. DFT took a few steps in 10 trials, and went on to relax 4. The search was for the whole molecule, and didn't look for its reactions, whose products may lie much lower. Starts were put in contact, so a barrier may lie between the gas and a structure here.", "known_errors": "Against 9 measured energies of hydrocarbons, N₂ and CO on graphite or graphene, r²SCAN+rVV10 passed our check. It missed them by 0.01 eV on average (3% of their mean), and changes between like cases by 0.02 eV (7%). The other methods' errors in the energies were 6% in rev-vdW-DF2 and 6% in RPBE-D3. None of those adsorbates had Cl or Ti, so this case counts as unchecked. In 76 adsorptions of molecules on silicon and, less often, its oxide and nitride, mostly weak ones, the mean differences from our values corrected to CCSD(T) were 8% (0.05 eV) for r²SCAN+rVV10, 10% for rev-vdW-DF2, 12% for ωB97M-V, 15% for RPBE-D3 and 17% for HSE06-D3. In 70 random cases, two searches that were at least as thorough as this one differed by over 0.05 eV in five (by up to 1.2 eV, or about 50%), and in a sixth only one of them found a minimum with the molecule whole. So a lower structure is missed in a few per cent or more. In 25 cases, 1.3 to 2 times the area moved the energy by 0.02 eV on average (1%), and 0.19 at most. In 27 cases on nine crystalline faces, a slab half as thick again moved it by 0.01 eV on average (1%) and 0.08 at most, but on rutile TiO₂(110) the thickness moved it by up to 0.3 eV (12%).", "adsorption_energy_eV": {"r²SCAN+rVV10": -0.41, "rev-vdW-DF2": -0.4, "RPBE-D3": -0.48, "HSE06-D3": -0.71, "ωB97M-V": -0.51}, "agreement": "The 5 functionals agree on the sign. They span 0.31 eV, or 76% of r²SCAN+rVV10's value.", "in_r²SCAN+rVV10": {"geometry": {"about": "A bond here is a distance within 0.4 Å of the sum of two covalent radii, or 0.3 Å with H.", "binding": "No atom of it is within bonding distance of the surface, and it has no ordinary hydrogen bond.", "pair_that_comes_nearest_to_a_bond_ang": {"adsorbate Ti to surface S": 3.92}, "height_of_its_lowest_Cl_over_the_outermost_S_ang": 3.23, "its_most_changed_bonds_free_and_adsorbed_ang": {"Ti–Cl": [[2.172, 2.175], [2.172, 2.175], [2.172, 2.175], [2.172, 2.171]]}, "largest_move_in_the_slab_but_for_H_ang": {"S": 0.0}, "shortest_distance_to_its_periodic_images_ang": 9.12}, "parts_of_the_energy_eV": {"straining_the_slab": 0.0, "straining_the_adsorbate": 0.0, "joining_the_two_in_those_shapes": -0.41}, "rVV10's_term_within_the_whole_eV": -0.32, "bader_charges_e": {"net_on_the_adsorbate's_atoms": -0.01}, "dipole_of_the_free_adsorbate_debye": 0.0, "shift_of_the_vacuum_level_on_adsorption_eV": 0.0, "vibrations": {"about": "Harmonic and unscaled. The slab is fixed. Modes against the surface are rough, and those under 100 cm⁻¹ aren't listed.", "free_per_cm": [505, 502, 502, 384, 133, 133, 133, 113, 113], "adsorbed_per_cm": [501, 496, 496, 382, 136, 136, 129, 116, 116], "change_of_zero_point_energy_on_adsorption_eV": 0.01}, "structure": {"about": "In Å, from the slab's nearest atom, with z along the outward normal.", "cell_ang": [[12.693, 0.0, 0.0], [-6.346, 10.992, 0.0], [0.0, 0.0, 24.0]], "adsorbate": ["Ti -1.59 2.74 3.93", "Cl -1.59 0.68 3.23", "Cl -1.59 2.74 6.10", "Cl -3.37 3.77 3.23", "Cl 0.19 3.77 3.23"], "nearest_atoms_of_the_slab": ["S 0.00 0.00 0.00", "S -3.18 0.00 0.00", "S 1.59 2.75 0.00", "S -4.77 2.75 0.00", "S 0.00 5.50 0.00", "S -3.18 5.50 0.00", "S -1.59 2.75 0.00", "S -1.59 -2.75 0.00", "S 3.17 5.50 0.00", "S -6.35 5.50 0.00"]}}, "orbital_levels_from_the_vacuum_eV": {"about": "A thin slab's edges differ from a thick crystal's, and may be those of either face. An empty level within 1.2 eV of the vacuum is left out.", "r²SCAN+rVV10": {"clean_slab_over_the_whole_zone": {"highest_filled": -6.16, "lowest_empty": -4.4}, "free_adsorbate": {"highest_filled": -8.6, "lowest_empty": -4.53}, "clean_slab_on_the_mesh": {"highest_filled": -6.19, "lowest_empty": -4.34}, "with_the_adsorbate_on_the_mesh": {"highest_filled": -6.17, "lowest_empty": -4.56, "shares_of_those_on_the_adsorbate": [0.01, 0.98]}}, "HSE06": {"clean_slab_over_the_whole_zone": {"highest_filled": -6.38, "lowest_empty": -4.23}, "free_adsorbate": {"highest_filled": -9.23, "lowest_empty": -4.11}, "clean_slab_on_the_mesh": {"highest_filled": -6.44, "lowest_empty": -4.16}, "with_the_adsorbate_on_the_mesh": {"highest_filled": -6.45, "lowest_empty": -4.17, "shares_of_those_on_the_adsorbate": [0.0, 0.02]}}}, "runs_below": "They are those on the slab with its adsorbate, and any that ran out of memory. The references' had like inputs, and are left out with their warnings. The first steps were stopped after six on purpose, which the DFT code can call a failure.", "run_times": ["relaxations with a learned potential, and not DFT, 2 runs (53 atoms): 1 to 10 s each on one shared H100.", "anneals by molecular dynamics, and relaxations with a learned potential, and not DFT (53 atoms): 30 s on one shared H100.", "search for poses with the learned potential PET-MAD-S 1.6.0 and D3 (53 atoms): 258 s on 16 vCPUs (AMD EPYC).", "r²SCAN+rVV10 first steps from several poses in the DFT code, 3 runs (53 atoms): 157 to 298 s each on 8 vCPUs (AMD EPYC).", "r²SCAN+rVV10 forces at displaced structures, for vibrations, in the DFT code (53 atoms): 735 s on 8 vCPUs (AMD EPYC).", "r²SCAN+rVV10 single point, 2 runs (53 atoms): 362 to 420 s each on 8 vCPUs (AMD EPYC).", "rev-vdW-DF2 and RPBE single points (53 atoms): 37 s on 8 vCPUs (AMD EPYC).", "HSE06 single point (53 atoms): 20 s on one H200.", "ωB97M-V single point (53 atoms): 38 s on one H200."]}